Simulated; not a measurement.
{"film": "amorphous In–Ga–Zn oxide (In:Ga:Zn = 1:2:1)", "defect": "one H in an oxygen vacancy", "method": "Plane-wave PAW DFT in VASP 6.6.1, with the potentials In_d, Ga_d_GW, Zn, O and H, at 450 eV, in a periodic amorphous cell of about 72 metal atoms, made self-consistent at the one k-point (¼, ¼, ¼). Each run begins with a rough one in PBEsol, which in a charged cell gives a BRMIX warning, as it starts from neutral atoms. Every run is a single point at a structure that r²SCAN relaxed in our DFT code, in a cell that a learned potential had quenched. A defect's structure is a minimum from a search about one site. It needn't be the lowest there, nor its charge the stable one. The cell has one defect for about 100 O, and a uniform background cancels any charge. Its O are matched to the perfect film's by the least movement, which also names any vacant site, and a distance from the defect is from the nearest of that site and its H. r²SCAN and LAK are meta-GGAs, and HSE06 is a screened hybrid. A shift is a core electron's binding energy, as XPS sees it, less its element's mean in the perfect cell. An initial-state shift has no hole, and is that of the depth of r²SCAN's 1s level, for the metals too. A shift with the hole comes from the cost in total energy of taking an electron from one atom's O 1s, In 3d, Ga 2p or Zn 2p shell and out of the cell, while the valence electrons relax, without spin, and the atoms and the other core electrons are held. That cost less the 1s level's depth is set against its mean over eight O, or two atoms of that metal, drawn at random from the perfect cell, and the difference is added to the initial-state shift. A defect's cell is aligned with the perfect one on the levels of the half of the atoms that lie furthest from the defect. The atoms described are any hydroxyl's O, the nearest metal to any H on metal and, where electrons are trapped, the nearby metal or pair of metals whose spheres gain most s electrons in r²SCAN. Beside an H, those must also match the metals that hold the electrons in our DFT code. If that leaves no O or no metal, the most changed one is added, which is that within 4 Å whose 1s level the defect moves most, up or down. In, Ga and Zn count as bonded to O within 2.65, 2.35 and 2.5 Å, and to H within 2.45, 2.2 and 2.25, and H to O within 1.3.", "film's_making": "The film is modelled by 8 cubic, periodic and stoichiometric cells of 171 atoms, with no surface and no hydrogen of their own. A learned potential cooled each from a melt, at 10 K/ps from 1,900 to 700 K, at no pressure. r²SCAN relaxed the cells to zero pressure, though a cube keeps a shear stress of about 1 GPa, and aged them: it put a vacancy (neutral, and +2) or a proton at each O, or a hydride beside each metal atom, relaxed, undid that and relaxed again, and kept any form that was over 0.04 eV lower with no O–O or metal–metal bond. A wider search can still find lower ones. A sputtered or ALD film isn't made so, and its structure may differ.", "known_errors": "An initial-state shift can have the wrong sign beside a defect: in our first 450 or so defects, r²SCAN's hole added 0.4 to 1.0 eV at a hydroxyl, and took 0.3 to 1.0 eV from a metal with trapped electrons, 0.2 ± 0.1 from a hydride's metal and 0.1 ± 0.2 from an O beside a vacancy. Beside a charged defect that was alone, with no free carriers, the shifts would be roughly 0.2 eV higher for each positive charge and lower for each negative one, which can be 100% of them, and that isn't added. The few drawn atoms leave the zero of the shifts with a hole unsure by about 0.04 eV, or 8% of a shift of 0.5 eV. In five defects' cells, a cutoff of 600 eV or four k-points moved r²SCAN's shifts by at most 0.01 eV, or 2% of their mean size. Between gases, such shifts were within about 5% of those of PySCF with all electrons, though each metal had only two or three gases. No larger cell was tried, and no second code has repeated a film.", "lab_check": "Against hydroxyls' measured O 1s shifts in eight crystalline hydroxides and oxyhydroxides, r²SCAN's were 14% (0.16 eV) off on average, mostly too small, which passes our bar of 25%. LAK's and HSE06's were 12% off. In amorphous InGaZnO₄, ZnGa₂O₄ and ZnAl₂O₄, seven separations of O 1s from a metal's line, less the same in that metal's own oxide, were 92% (0.23 eV) off in r²SCAN, which misses that bar, though the sources themselves scatter by 0.1 to 0.3 eV. The shifts of metal–metal bonds in GaSe and InSe had the right sign and were 33% too small, but are too few for a test. No shift at a vacancy or a hydride was checked.", "series": "XPS shifts: single H atoms in oxygen vacancies in amorphous In–Ga–Zn oxide (In:Ga:Zn = 1:2:1)", "cell": {"name": "cell 1, site 142", "atoms_with_no_defect": "In18 Ga36 Zn18 O99", "side_Å": 12.86, "film's_density_g/cm³": 5.66}, "charge": "−1", "hydrogen_is": "H on metal", "metals_about_the_vacant_site_in_the_perfect_film": "InGa2", "atoms_within_4_Å_of_the_defect_or_described_below,_by_their_numbers_in_this_cell,_xyz_in_Å": "the vacant site: -0.03 0.25 0.18; H 170: 0.00 0.00 0.00; Ga 33: -0.24 -1.18 -1.01; O 167: 2.43 -0.44 -0.33; In 8: -1.52 2.28 0.26; Ga 36: 2.40 0.46 1.24; O 94: -1.99 -1.59 -0.80; O 110: 1.46 1.83 1.91; O 165: 0.29 -0.54 -2.70; In 6: 1.95 0.66 -2.05; O 122: 0.61 -2.83 -1.09; O 95: -1.60 2.40 -1.90; O 91: 1.27 2.59 -2.08; In 16: 0.03 1.76 3.43; Zn 54: -3.50 -0.57 -0.53; O 155: -0.97 -0.20 3.68; O 79: 2.52 -0.69 2.71; O 108: -3.61 1.23 0.10; O 106: -2.09 -2.48 2.02", "about_this_form": ["A wider search in r²SCAN has since found a lower form at this site and charge.", "Its H is bonded as at charge +1, and metals nearby trap the two further electrons. Except in Ga-rich films with no In, such forms nearly always lie over their site's form at +1 in HSE06, even with the Fermi level at the conduction edge.", "The film doesn't go back once this defect is undone, so its changes include a lasting rearrangement."], "atoms": [{"line": "O 1s of atom 110", "is": "the most changed O within 4 Å", "neighbours_(and_how_many_O_each_metal_has)": "Ga at 1.79 Å (4 O), In at 2.08 Å (5 O), In at 2.31 Å (6 O)", "from_the_defect_Å": 2.77, "in_the_perfect_film": "Ga at 1.79 Å (4 O), In at 2.10 Å (5 O), In at 2.20 Å (6 O)", "moved_from_there_Å": 0.11, "initial-state_shift_in_r²SCAN_eV": 0.08, "of_which_the_change_from_the_perfect_film_eV": 0.34, "shift_with_the_hole_eV": {"r²SCAN": -0.17, "LAK": -0.18, "HSE06": -0.15}}, {"line": "Ga 2p of atom 33", "is": "the nearest metal to an H on metal", "neighbours": "O at 1.81, 1.86 and 1.88 Å; H at 1.58 Å; nearest metal In at 3.04 Å", "from_the_defect_Å": 1.58, "in_the_perfect_film": "O at 1.79, 1.86, 1.86 and 1.90 Å; nearest metal In at 3.11 Å", "moved_from_there_Å": 0.1, "initial-state_shift_in_r²SCAN_eV": -0.08, "of_which_the_change_from_the_perfect_film_eV": -0.08, "shift_with_the_hole_eV": {"r²SCAN": -0.27, "LAK": -0.29, "HSE06": -0.3}}, {"line": "In 3d of atom 8", "is": "a metal with a share of the trapped electrons", "neighbours": "O at 2.16, 2.34, 2.40 and 2.64 Å; nearest metal Ga at 2.94 Å", "from_the_defect_Å": 2.52, "in_the_perfect_film": "O at 2.06, 2.10, 2.17, 2.20 and 2.44 Å; nearest metal Ga at 2.95 Å", "moved_from_there_Å": 0.37, "s_electrons_gained_in_r²SCAN": 0.32, "initial-state_shift_in_r²SCAN_eV": -0.02, "of_which_the_change_from_the_perfect_film_eV": -0.42, "shift_with_the_hole_eV": {"r²SCAN": -0.73, "LAK": -0.69, "HSE06": -0.77}}], "other_atoms_within_4_Å": {"columns": "the atom (and its neighbours), its distance from the defect in Å, its initial-state shift in r²SCAN, and the change in that from the perfect film, in eV", "rows": ["O 167 (In2Ga) 2.49 0.73 0.27", "Ga 36 (4 O) 2.66 0.73 0.42", "O 94 (InGaZn) 2.67 -0.27 0.01", "O 165 (InGa2) 2.77 0.31 -0.05", "In 6 (5 O) 2.90 0.64 0.11", "O 122 (Ga2Zn) 3.10 0.03 -0.09", "O 95 (InGa2Zn) 3.38 -0.31 -0.26", "O 91 (InGa2) 3.51 0.19 -0.02", "In 16 (5 O) 3.58 0.54 0.25", "Zn 54 (4 O, was 5 O) 3.59 0.42 0.40", "O 155 (InGa2) 3.65 0.27 -0.29", "O 79 (InGa2) 3.71 0.81 0.10", "O 108 (In2GaZn) 3.71 0.14 0.15", "O 106 (In2Ga) 3.82 -0.35 0.03"]}, "initial-state_shifts_in_r²SCAN_of_the_cell's_98_O": {"mean_change_from_the_perfect_film_of_the_11_within_4_Å_eV": 0.02, "greatest_eV": {"here": 1.04, "at_the_same_sites_in_the_perfect_film": 0.75}, "number_over_+0.8_eV": {"here": 3, "at_the_same_sites_in_the_perfect_film": 0}}, "rough_addition_to_the_shifts_beside_the_defect_if_it_were_alone,_with_no_background_or_free_carriers,_as_a_point_charge_in_the_film's_calculated_static_permittivity_eV": -0.21, "mean_seconds_for_one_hole_on_16_vCPUs,_with_the_last_two_starting_from_r²SCAN's_orbitals": {"the start in PBEsol": 284, "r²SCAN": 445, "LAK": 530, "HSE06": 3284}, "run_times": ["r²SCAN ground state, with core levels and field gradients, in VASP, 2 runs (171 atoms): 694 to 935 s each on 16 vCPUs (AMD EPYC, Intel Xeon).", "single points with a core hole in r²SCAN, then LAK, then HSE06, in VASP, 3 runs (171 atoms): 4,280 to 4,764 s each on 16 vCPUs (Intel Xeon).", "LAK ground state, with core levels and field gradients, in VASP (171 atoms): 656 s on 16 vCPUs (AMD EPYC).", "HSE06 ground state, with core levels and field gradients, in VASP (171 atoms): 3,198 s on 16 vCPUs (Intel Xeon)."]}